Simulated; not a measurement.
{"material": "amorphous SiO₂/largely crystalline HfO₂ with an oxide layer of 75% Y and 25% Nb", "family": "dipole layers between amorphous silica and largely crystalline hafnia", "design": {"dopant": "Nb", "codopant": "Y", "share": 75}, "added_cations_1e14_per_cm2": {"Nb": 1.81, "Y": 5.44}, "method": "Learned potentials made this structure. NEP89 quenched the two films, and PET-MAD relaxed them, and then, with every mass set to 25 u, melted the middle of the stack at 5000 K, held it at 3200 K for 4.5 ps, cooled it to 1400 K in 9 ps and then to 100 K, and relaxed it. r²SCAN at 500 eV (PAW, Γ point, dipole correction) then relaxed it for up to 12 steps, towards 0.12 eV/Å. Atoms tagged 0 stayed where the potentials put them, and those tagged 2 moved as one body. The undoped stacks' and crystalline oxides' values were calculated beforehand in the DFT code, with the same PAW files. A threshold shift is the vacuum step of a blank, which is the same stack with a layer of HfO₂, less this stack's.", "check_against_measurements": "This method missed its check: for six elements, differences between mean shifts were 0.32 V off, where 0.25 was allowed and predicting no change gives 0.44. That supports a large change's direction, and not its size. The other quantities are unchecked. No measured shift was compared for Nb. Measured with Y alone, in other stacks: −0.14 V for 0.1 nm of its oxide, and −0.22 V for 0.7 nm (Zheng et al., IEEE Transactions on Electron Devices, 2022).", "limits": "There is no silicon channel, gate metal or fixed charge, and the layer was put at the interface by hand. The potentials have no explicit long-range electrostatics. PET-MAD's energies favour large dipoles more than r²SCAN's do, so it probably exaggerates differences between layers. The slab's free faces can set its gap. The melt's height is fixed by an assumed volume for each oxide, which the added thickness mostly repeats.", "note": "This is one small glass. Its step scatters from glass to glass by 0.6 to 1.2 V, depending on the layer, so only the mean of many is a prediction. A state's shares are as the DFT code divides it among the atoms, and another division would give other shares.", "zero_of_the_shifts": "The blank only adds HfO₂ to HfO₂, which should shift nothing, yet its vacuum step lies 0.26 ± 0.05 V from that of the stack with no layer, for an unknown cause. So the zero of these shifts is unsure by about that much, and those from the blank were mostly more negative than the measured ones.", "threshold_shift_of_all_cells_V": {"mean": -0.374, "standard_error": 0.071, "cells": 128, "mean_from_the_stack_with_no_layer": -0.109}, "r2SCAN": {"vacuum_step_hafnia_less_silica_eV": -1.758, "slab_gap_eV": 3.435, "highest_filled_state_shares": {"Si": 0.0, "O": 0.94, "Hf": 0.05, "Y": 0.0, "Nb": 0.0}, "lowest_empty_state_shares": {"Si": 0.01, "O": 0.33, "Hf": 0.06, "Y": 0.01, "Nb": 0.59}, "threshold_shift_V": -0.264, "largest_force_left_eV_per_angstrom": 0.109, "dopants": {"Nb": {"effective_coordination_number": 4.91, "oxygen_bond_angstrom": 1.934, "share_of_its_oxygens_on_Si": 0.27, "share_of_its_oxygens_on_Hf": 0.73}, "Y": {"effective_coordination_number": 4.89, "oxygen_bond_angstrom": 2.25, "share_of_its_oxygens_on_Si": 0.5, "share_of_its_oxygens_on_Hf": 0.54}}, "Si_O_Si_bridges": 42, "oxygens_on_one_Si": 12, "O_O_bonds": 0}, "structure_from_the_learned_potentials": {"cell_angstrom": [10.5, 10.5, 30.0], "elements": "Si O Si O Si O Si Si O O O Si O Si O O O Si O O O O Si O Si O O O O Si O O O O O O Si Si Si Si Si O O O O O Si O O O O O O O O O Si O O O Si Si O O O Si O Si O O Si Si O O Hf Hf O O Hf O Hf O O O O Hf Hf O Hf O Hf O O Hf O O O O O Hf O Hf O O O O Hf O O O O Hf O O Hf O O Hf Hf O O Hf O Hf Hf O Hf O O O Hf O O O Hf O O O O O O Hf Hf O Y O O O Y O Y O O O O O Nb O O Y O Nb Y O Y O", "tags": "0101000011111101111111011001100100101110100001111000001000010100110100101212211221211221122211122111212111112212111122111222121212212212221212221111111111111111111111", "positions_angstrom": [[3.743, 9.258, 7.565], [4.827, 5.041, 10.212], [0.996, 9.025, 6.723], [5.111, 2.775, 11.368], [5.669, 6.847, 7.731], [3.729, 0.395, 7.778], [1.188, 6.043, 6.404], [9.689, 3.949, 6.172], [9.969, 10.199, 15.221], [4.937, 10.263, 15.497], [0.583, 3.239, 14.832], [8.687, 0.595, 9.437], [1.075, 7.844, 10.572], [1.519, 4.165, 10.976], [6.398, 7.084, 9.156], [6.97, 6.532, 14.053], [0.934, 3.57, 12.346], [6.265, 5.491, 13.031], [0.236, 4.299, 10.043], [8.649, 9.511, 9.696], [8.935, 5.685, 15.49], [9.473, 1.942, 13.282], [3.985, 4.706, 6.525], [8.536, 9.98, 12.891], [0.476, 2.486, 13.428], [5.349, 4.508, 5.599], [6.988, 3.467, 7.433], [8.948, 1.292, 10.889], [1.569, 1.265, 13.179], [10.188, 5.199, 8.838], [9.614, 4.097, 7.8], [10.049, 6.484, 12.07], [8.946, 6.193, 9.123], [3.477, 3.138, 6.764], [2.083, 5.632, 11.299], [4.702, 2.614, 8.845], [5.803, 2.536, 12.781], [8.157, 7.012, 15.03], [4.353, 3.483, 10.152], [4.295, 1.884, 7.461], [8.467, 1.042, 12.393], [2.595, 9.152, 6.416], [4.532, 5.652, 7.776], [8.241, 4.316, 5.467], [0.747, 9.041, 8.334], [2.745, 3.337, 10.346], [1.094, 6.805, 11.835], [6.778, 6.075, 11.558], [1.812, 7.14, 13.276], [8.18, 1.117, 6.429], [0.695, 7.567, 6.057], [9.844, 1.242, 8.438], [0.072, 10.287, 6.235], [0.232, 5.026, 5.586], [1.902, 10.202, 10.769], [2.716, 5.594, 6.0], [6.854, 4.629, 6.282], [5.634, 1.477, 6.648], [7.288, 1.22, 8.84], [3.145, 9.901, 13.192], [9.772, 1.103, 6.787], [9.715, 9.423, 13.882], [5.046, 8.304, 7.228], [3.22, 8.6, 8.958], [6.94, 1.426, 12.642], [5.52, 6.477, 10.512], [6.85, 6.189, 6.791], [1.758, 8.969, 9.635], [0.929, 5.877, 8.015], [10.278, 2.436, 5.988], [1.763, 10.312, 12.406], [7.044, 1.832, 7.344], [8.603, 6.696, 18.488], [3.107, 3.14, 22.52], [3.424, 2.993, 20.291], [1.858, 6.632, 24.107], [5.961, 4.887, 24.53], [7.118, 8.817, 20.068], [2.37, 10.225, 20.519], [0.712, 4.883, 24.533], [1.859, 3.134, 24.106], [1.788, 1.676, 20.727], [8.356, 3.134, 22.521], [7.083, 0.945, 20.158], [6.583, 3.919, 13.25], [9.77, 8.382, 23.002], [7.108, 3.135, 24.107], [6.399, 4.676, 17.094], [0.379, 1.99, 19.279], [0.714, 8.383, 24.527], [4.521, 8.386, 23.002], [5.636, 10.136, 22.717], [9.68, 4.889, 20.926], [1.582, 3.144, 16.618], [4.673, 1.984, 13.777], [0.714, 1.385, 24.529], [8.355, 6.638, 22.52], [5.203, 3.011, 19.356], [4.199, 7.524, 15.683], [5.484, 4.941, 18.893], [3.155, 4.888, 24.479], [8.629, 6.406, 20.48], [0.384, 6.631, 22.717], [3.789, 5.261, 17.867], [1.705, 8.423, 20.883], [3.566, 10.274, 18.887], [5.438, 10.145, 19.937], [9.484, 1.478, 20.862], [0.386, 3.135, 22.716], [3.105, 10.134, 22.519], [4.4, 8.604, 20.854], [9.771, 4.883, 23.003], [8.775, 9.506, 18.228], [1.508, 5.928, 19.569], [3.936, 9.028, 17.089], [2.472, 10.041, 16.125], [8.406, 1.388, 24.478], [1.857, 10.133, 24.104], [8.835, 10.014, 20.212], [9.002, 2.965, 18.855], [4.316, 1.163, 20.922], [9.771, 1.385, 23.003], [5.963, 1.385, 24.532], [7.107, 6.635, 24.105], [7.827, 2.815, 20.439], [3.156, 8.385, 24.477], [2.908, 6.999, 20.401], [3.155, 1.386, 24.472], [2.4, 5.07, 15.755], [8.402, 4.886, 24.475], [4.521, 4.886, 23.003], [5.794, 9.558, 17.949], [8.406, 8.385, 24.479], [8.355, 10.136, 22.521], [1.887, 6.121, 17.661], [5.635, 3.135, 22.718], [3.106, 6.635, 22.52], [5.964, 8.388, 24.529], [2.08, 3.139, 18.721], [0.382, 10.134, 22.717], [3.003, 7.752, 18.374], [4.523, 1.385, 23.001], [7.109, 10.135, 24.108], [5.634, 6.637, 22.715], [0.565, 5.975, 14.859], [0.851, 7.444, 16.506], [4.665, 7.541, 11.328], [9.522, 8.256, 20.897], [3.893, 7.739, 13.392], [0.343, 4.715, 17.194], [0.356, 9.718, 17.079], [7.218, 4.814, 20.072], [0.469, 10.42, 19.375], [4.09, 4.991, 20.728], [5.931, 6.972, 18.619], [9.3, 7.867, 14.237], [7.225, 8.209, 18.09], [0.496, 9.413, 12.855], [7.473, 7.863, 16.203], [8.635, 4.738, 17.487], [4.72, 5.658, 13.477], [3.607, 0.729, 14.841], [8.67, 7.56, 10.604], [3.214, 2.191, 15.944], [4.608, 5.368, 15.813], [0.497, 1.582, 17.294]]}, "structure_after_r2SCAN": {"cell_angstrom": [10.5, 10.5, 30.0], "elements": "Si O Si O Si O Si Si O O O Si O Si O O O Si O O O O Si O Si O O O O Si O O O O O O Si Si Si Si Si O O O O O Si O O O O O O O O O Si O O O Si Si O O O Si O Si O O Si Si O O Hf Hf O O Hf O Hf O O O O Hf Hf O Hf O Hf O O Hf O O O O O Hf O Hf O O O O Hf O O O O Hf O O Hf O O Hf Hf O O Hf O Hf Hf O Hf O O O Hf O O O Hf O O O O O O Hf Hf O Y O O O Y O Y O O O O O Nb O O Y O Nb Y O Y O", "tags": "0101000011111101111111011001100100101110100001111000001000010100110100101212211221211221122211122111212111112212111122111222121212212212221212221111111111111111111111", "positions_angstrom": [[3.743, 9.258, 7.565], [4.914, 5.034, 10.237], [0.996, 9.025, 6.723], [5.402, 2.744, 11.267], [5.669, 6.847, 7.731], [3.729, 0.395, 7.778], [1.188, 6.043, 6.404], [9.689, 3.949, 6.172], [10.261, 10.243, 15.236], [5.299, 10.345, 15.396], [0.894, 3.242, 14.834], [8.692, 0.615, 9.448], [1.075, 7.952, 10.594], [1.613, 4.225, 10.947], [6.398, 7.084, 9.156], [7.328, 6.51, 13.978], [1.037, 3.771, 12.391], [6.513, 5.534, 12.988], [0.327, 4.269, 9.996], [8.662, 9.537, 9.715], [9.28, 5.676, 15.438], [9.706, 1.986, 13.26], [3.985, 4.706, 6.525], [8.798, 10.012, 12.923], [0.698, 2.563, 13.396], [5.349, 4.508, 5.599], [6.988, 3.467, 7.433], [9.004, 1.325, 10.885], [1.795, 1.385, 13.036], [10.188, 5.199, 8.838], [9.614, 4.097, 7.8], [10.147, 6.499, 12.033], [8.946, 6.193, 9.123], [3.477, 3.138, 6.764], [2.154, 5.726, 11.12], [4.702, 2.614, 8.845], [6.033, 2.572, 12.722], [8.488, 6.995, 14.979], [4.468, 3.468, 10.184], [4.295, 1.884, 7.461], [8.667, 1.068, 12.425], [2.595, 9.152, 6.416], [4.532, 5.652, 7.776], [8.241, 4.316, 5.467], [0.747, 9.041, 8.334], [2.875, 3.326, 10.501], [1.184, 6.844, 11.793], [6.909, 6.132, 11.503], [1.976, 7.107, 13.212], [8.18, 1.117, 6.429], [0.695, 7.567, 6.057], [9.844, 1.242, 8.438], [0.072, 10.287, 6.235], [0.232, 5.026, 5.586], [2.019, 10.276, 10.713], [2.716, 5.594, 6.0], [6.854, 4.629, 6.282], [5.634, 1.477, 6.648], [7.288, 1.22, 8.84], [3.377, 9.977, 13.121], [9.772, 1.103, 6.787], [9.993, 9.464, 13.899], [5.046, 8.304, 7.228], [3.22, 8.6, 8.958], [7.146, 1.429, 12.755], [5.592, 6.48, 10.514], [6.85, 6.189, 6.791], [1.779, 9.024, 9.623], [0.929, 5.877, 8.015], [10.278, 2.436, 5.988], [1.986, 10.402, 12.352], [7.044, 1.832, 7.344], [9.068, 6.723, 18.425], [3.594, 3.174, 22.453], [3.852, 3.017, 20.224], [2.345, 6.666, 24.04], [6.448, 4.921, 24.463], [7.554, 8.912, 20.018], [2.851, 10.213, 20.458], [1.198, 4.917, 24.466], [2.345, 3.168, 24.039], [2.267, 1.669, 20.659], [8.843, 3.168, 22.454], [7.562, 1.018, 20.068], [6.812, 3.956, 13.169], [10.257, 8.416, 22.935], [7.595, 3.169, 24.04], [6.804, 4.73, 17.049], [0.848, 1.982, 19.22], [1.2, 8.417, 24.46], [5.007, 8.42, 22.935], [6.122, 10.17, 22.65], [10.147, 4.916, 20.852], [1.968, 3.167, 16.575], [4.846, 2.099, 13.686], [1.2, 1.419, 24.462], [8.842, 6.672, 22.453], [5.54, 3.025, 19.188], [4.546, 7.585, 15.649], [5.916, 4.959, 18.86], [3.641, 4.922, 24.412], [9.086, 6.423, 20.411], [0.871, 6.665, 22.65], [4.247, 5.438, 17.852], [2.176, 8.427, 20.868], [4.019, 10.371, 18.797], [5.902, 10.226, 19.837], [9.974, 1.506, 20.809], [0.873, 3.169, 22.649], [3.591, 10.168, 22.452], [4.832, 8.699, 20.758], [10.258, 4.917, 22.936], [9.202, 9.495, 18.178], [1.967, 5.972, 19.52], [4.331, 9.113, 17.022], [2.833, 10.06, 16.038], [8.892, 1.422, 24.411], [2.344, 10.167, 24.037], [9.297, 10.039, 20.157], [9.501, 2.98, 18.786], [4.802, 1.209, 20.862], [10.258, 1.419, 22.936], [6.449, 1.419, 24.465], [7.593, 6.669, 24.038], [8.355, 2.844, 20.384], [3.642, 8.419, 24.41], [3.381, 7.031, 20.325], [3.642, 1.42, 24.405], [2.823, 5.073, 15.755], [8.889, 4.92, 24.408], [5.007, 4.92, 22.936], [6.224, 9.552, 17.861], [8.893, 8.419, 24.412], [8.842, 10.17, 22.454], [2.302, 6.18, 17.603], [6.121, 3.169, 22.651], [3.592, 6.669, 22.453], [6.45, 8.422, 24.462], [2.482, 3.209, 18.661], [0.869, 10.168, 22.65], [3.368, 7.867, 18.305], [5.01, 1.419, 22.934], [7.596, 10.169, 24.041], [6.121, 6.671, 22.648], [0.906, 5.912, 14.866], [1.243, 7.468, 16.426], [4.748, 7.545, 11.34], [9.968, 8.278, 20.825], [4.045, 7.775, 13.386], [0.739, 4.782, 17.116], [0.753, 9.712, 17.024], [7.697, 4.788, 19.978], [0.919, 10.409, 19.327], [4.571, 5.008, 20.675], [6.432, 6.984, 18.741], [9.614, 7.903, 14.24], [7.656, 8.216, 18.06], [0.772, 9.481, 12.883], [7.773, 7.796, 16.173], [9.036, 4.739, 17.437], [4.995, 5.74, 13.49], [3.927, 0.767, 14.77], [8.776, 7.59, 10.607], [3.568, 2.195, 15.919], [5.032, 5.439, 15.796], [0.937, 1.576, 17.256]]}, "run_times": ["melt and quench of 2 cells with the learned potential PET-MAD, 64 runs (166 atoms): 2,129 to 5,341 s each on 4 vCPUs (AMD EPYC, Intel Xeon).", "r²SCAN relaxation, 128 runs (166 atoms): 112 to 781 s each on 16 vCPUs (AMD EPYC, Intel Xeon).", "HSE06 single point, 4 runs (166 atoms): 390 to 720 s each on 16 vCPUs (AMD EPYC, Intel Xeon)."]}